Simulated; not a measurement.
{"formula": "AuSn", "space_group": "P6_3/mmc", "property": "dilute substitutional solute", "of": {"solute": "Ba"}, "method": {"name": "r²SCAN supercell, relaxed in a fixed cell and corrected for its strain", "program": "dft", "known_error": "In pure non-magnetic metals, plain r²SCAN missed 22 measured heats of solution by 0.13 eV on average and up to 0.5, 32 changes of volume by 0.6 Å³ and up to 3.8, with transition metals' the worst, and 18 bindings with a vacancy by 0.07 eV and up to 0.2, and all three heats at saturation were 0.3 to 0.7 eV too high; no compound was checked."}, "notes": ["One atom of Ba took the place of one of Sn or Au in a supercell of 48 atoms that repeats every 10.4 Å, and the atoms were relaxed in the fixed cell. Each of two unlike sites was calculated.", "No site between the atoms was calculated. Each relaxation kept its starting symmetry, so a lower form with less would have been missed. Zero-point motion and the entropy of vibrations are left out.", "The values leave out spin–orbit coupling."], "caution": "Some of these results are doubtful; see the notes after them.", "structure": {"cell": {"a": 4.355, "c": 5.602}, "sites": [["Au", "2a", 0, 0, 0], ["Sn", "2c", "1/3", "2/3", 0.25]], "relaxed_in": "r²SCAN", "starting_structure": "a measured one from the Crystallography Open Database"}, "values": {"replaces": "Sn", "heat_of_solution_from_its_element_eV": -1.07, "chemical_potential_of_the_replaced_atom_for_that_heat_from_its_element_eV": -0.26, "heat_of_solution_at_saturation_eV": 1.68, "change_of_volume_Å3_per_solute_atom": 19.7}, "ground_state": {"method": "r²SCAN", "program": "dft", "energy_above_hull_meV_per_atom": 0, "magnetic_order": "none"}, "notes_on_the_results": {"notes": ["Its heat of solution on Sn is −1.07 eV, counted from bcc Ba (space group Im-3m), so dissolving it gives off heat. That is for the growth of the host that favours the solute most, with a chemical potential, counted from the element at 0 K, of −0.26 eV for Sn, in equilibrium with elemental Au. It would be 0.61 eV on Au, in the growth that favours each. At saturation the heat on Sn is 1.68 eV, with chemical potentials, counted from the elements at 0 K, of −2.69 eV for Ba and −0.20 eV for Sn, in equilibrium with solid BaAu₂Sn₂ and solid BaAu₅Sn₂ (structure by analogy). The higher that is, the less dissolves.", "Relaxing moves the nearest atoms: 6 Au by 0.23 Å outwards on average. By the cell's stress and the host's bulk modulus, each atom of Ba would swell the crystal by 19.7 Å³, or 85% of a mean atom's volume. For the fixed cell's strain, 0.06 eV has been taken off its energy there. For so large a misfit, larger cells changed the heats by up to 0.2 eV in our tests. No moment was put on the solute."]}, "run_times": {"this_property": ["Choice of a supercell: 3 s on 16 vCPUs (Intel Xeon).", "r²SCAN single point, 3 runs (4 atoms, 1,536 k-points): 12 to 15 s each on 4 vCPUs (AMD EPYC), summing to 41 s.", "r²SCAN single point, 2 runs (48 atoms, 128 k-points): 75 s to 1.9 min each on 16 vCPUs.", "r²SCAN relaxation in a fixed cell, 4 runs (48 atoms, 3×3×3 k-mesh): from 29 s (5 steps) to 70 s (4 steps) on 16 vCPUs (AMD EPYC), summing to 3.2 min.", "Together these used 1.7 vCPU-hours.", "Its runs, timed or not, include those on the perfect crystal, but not any shared ones behind its elements' energies and its competing phases."]}}